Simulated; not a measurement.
{"formula": "CsNaNpI6", "space_group": "P-31c", "property": "orbital make-up of the electronic states", "method": {"name": "r²SCAN+U (U = 1 eV on Np), with Löwdin's projections of the states", "program": "dft", "known_error": "We haven't tested it with a U on an f shell, and without a U another choice of orbitals often changes a share by 10 to 60% of itself, and typically moves a centre by 0.1 eV, or by 0.3 for an early metal's d and 0.7 for a metal's p."}, "notes": ["The DFT code projects the states on free atoms' orbitals, made orthogonal by Löwdin's method, and our own script averages over energy, so counts and shares are approximate.", "A shell's centre is the mean energy of the middle 80% of its filled states, over all its element's atoms, and its marks are the means around their 10% and 90% points. Its count includes its share of the bonds, so a formally empty shell has one too.", "Energies are from the valence-band top, and states are counted down to −12 eV, or −17 for Cs 5p, Np 6d and I 5p. A shell may have gaps between its marks, so its centre is a mean and needn't be a level. Weight in a distant band can pull a mark far out, and the centre too.", "The U lowers the filled states of the shell that it acts on and raises the empty ones, so these figures depend on its size.", "In reality the 5f states of Np are much changed by spin–orbit coupling and by correlation, which are left out, so their figures are only a rough guide.", "The shares of the highest filled and the lowest empty state are means over any states that are degenerate with them. Those within 0.3 eV can differ, since a flatter band nearby can outweigh that state.", "The rest of the states lies in shells that aren't named, such as most elements' outer s, or in no orbital, as between the atoms. Most metals' empty p shells aren't projected on, so their neighbours' counts and shares take in part of that weight.", "The empty d shell of Cs isn't projected on, so the other atoms' shares take in part of that weight.", "The d shell of Np is wide enough to take in part of the neighbours' states, so its weight in the filled states can be too high.", "These states are calculated without spin–orbit coupling, which would split Cs 5p and I 5p.", "The remaining notes are on the crystal's structure and ground state.", "The ground state's moments on neptunium are the spins alone, without the orbital moments that spin–orbit coupling brings. The real moments on neptunium, and their order, may be quite different, or they may vanish.", "With spin–orbit coupling a gap in r²SCAN+U is usually too narrow, so it needn't be nearer the real one than the gap without.", "r²SCAN+U can choose the wrong magnetic order, or give one to a crystal that really has none."], "caution": "The crystal's structure or ground state is in some doubt; see the notes after the results.", "values": {"filled_shells": {"Cs 5p": {"electrons_per_atom": 6.0, "centre_eV": -7.25, "lower_mark_eV": -7.3, "upper_mark_eV": -7.2}, "Np 6d": {"electrons_per_atom": 2.3, "centre_eV": null, "lower_mark_eV": null, "upper_mark_eV": -1.1}, "Np 5f": {"electrons_per_atom": 3.9, "centre_eV": -1.2, "lower_mark_eV": -1.6, "upper_mark_eV": -0.3}, "I 5p": {"electrons_per_atom": 5.4, "centre_eV": -0.88, "lower_mark_eV": -1.9, "upper_mark_eV": -0.1}}, "shares_within_0.3_eV_of_the_valence_band_top_percent": {"I 5p": 94, "Np 5f": 5, "the rest": 1}, "shares_within_0.3_eV_of_the_conduction_band_bottom_percent": {"Np 5f": 80, "I 5p": 18, "the rest": 2}, "shares_of_the_highest_filled_state_percent": {"I 5p": 98, "Np 5f": 1, "the rest": 1}, "shares_of_the_lowest_empty_state_percent": {"Np 5f": 83, "I 5p": 15, "the rest": 2}}, "structure": {"cell": {"a": 7.995, "c": 17.373}, "sites": [["Cs", "2b", 0, 0, 0], ["Na", "2c", "1/3", "2/3", 0.25], ["Np", "2d", "2/3", "1/3", 0.25], ["I", "12i", 0.0185, 0.3685, 0.6492]], "relaxed_in": "r²SCAN+U (U = 1 eV on Np)", "starting_structure": "a calculated one from the Alexandria database"}, "ground_state": {"method": "r²SCAN+U", "program": "dft", "energy_above_hull_meV_per_atom": 43, "magnetic_order": "antiferromagnetic", "kind_of_order_is_decided_in_this_method": false}, "notes_on_the_results": {"notes": ["Part of Np 6d lies far down, among the s bands, which pull its lower mark down to −11.1 eV, and can pull its centre too, which comes out at −2.62 eV, so neither is given as a value.", "The highest energy at which Cs 5p holds most of the states is −7.19 eV, and the next band begins 4.80 eV above that.", "The remaining notes are on the crystal's structure and ground state.", "The magnetic order is undecided, since the lowest states are too close to rank with confidence. The spins lie 8.0 Å or more apart and hardly couple, so they would be paramagnetic at all but the lowest temperatures.", "The electrons with a U may settle in several states, and this is the lowest that a search found in this cell.", "The ground state's band edges weren't searched for again with spin–orbit coupling, so its gap with that may be too wide."]}, "run_times": {"this_property": ["r²SCAN+U single point with density of states (36 atoms, 36 k-points, 112-point k-mesh for the density of states, spin-polarised): 31 min on 16 vCPUs (Intel Xeon)."]}}